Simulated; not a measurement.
{"formula": "LiTlCdBr4", "space_group": "P2_1/m", "property": "electric field gradients and quadrupole couplings", "method": {"name": "r²SCAN+rVV10", "program": "dft", "known_error": "In our tests on 74 crystals, 83 quadrupole couplings of various elements lay typically 10% from the measured ones, and within 25% four times in five, though small ones can be far off."}, "notes": ["The gradients are for atoms at rest. Vzz is the tensor's principal value of largest size. A coupling is the size of eQVzz/h, for the isotope's tabulated quadrupole moment Q (Stone, IAEA, INDC(NDS)-0833, 2021). A site's number counts its element's sites in the structure's order.", "Spin–orbit coupling is left out, which can move the gradients at and beside Tl. In our tests it moved some heavy elements' by next to nothing, and Bi's in Bi₂Se₃ by over half.", "We haven't compared a gradient at Tl with measurement, so the known error doesn't cover it.", "The remaining notes are on the crystal's structure and ground state.", "Without spin–orbit coupling, the gap in r²SCAN+rVV10 of a halide of Tl or Pb is typically about 10% too narrow.", "With spin–orbit coupling a gap in r²SCAN+rVV10 is usually too narrow, so it needn't be nearer the real one than the gap without."], "caution": "Some of these results are doubtful; see the notes after them.", "values": {"sites": {"Li": {"Vzz_1e21_V_per_m2": -0.017, "asymmetry": 0.81, "isotope": "7Li", "quadrupole_coupling_size_MHz": 0.016, "highest_NQR_line_MHz": 0.009}, "Tl": {"Vzz_1e21_V_per_m2": -6.02, "asymmetry": 0.08}, "Cd": {"Vzz_1e21_V_per_m2": -10.3, "asymmetry": 0.49}, "Br1": {"Vzz_1e21_V_per_m2": 26.7, "asymmetry": 0.37, "Vzz_axis": "towards a neighbouring Cd", "isotope": "79Br", "quadrupole_coupling_size_MHz": 199, "highest_NQR_line_MHz": 102}, "Br2": {"Vzz_1e21_V_per_m2": 12.4, "asymmetry": 0.52, "Vzz_axis": "towards a neighbouring Cd", "isotope": "79Br", "quadrupole_coupling_size_MHz": 92.5, "highest_NQR_line_MHz": 48.3}, "Br3": {"Vzz_1e21_V_per_m2": 14.6, "asymmetry": 0.3, "Vzz_axis": "towards a neighbouring Cd", "isotope": "79Br", "quadrupole_coupling_size_MHz": 109, "highest_NQR_line_MHz": 55.3}}}, "structure": {"cell": {"a": 6.572, "b": 7.329, "c": 8.571, "beta": 100.4}, "sites": [["Li", "2e", 0.1713, 0.25, 0.3218], ["Tl", "2e", 0.3036, 0.25, 0.9406], ["Cd", "2e", 0.6911, 0.25, 0.3835], ["Br", "2e", 0.041, 0.25, 0.5764], ["Br", "2e", 0.8569, 0.25, 0.1096], ["Br", "4f", 0.4151, -0.0057, 0.2823]], "relaxed_in": "r²SCAN+rVV10", "starting_structure": "a calculated one from the Alexandria database"}, "ground_state": {"method": "r²SCAN+rVV10", "program": "dft", "energy_above_hull_meV_per_atom": 78, "magnetic_order": "none"}, "notes_on_the_results": {"notes": ["By Löwdin's projections, Br1's p orbital along the axis of Vzz holds 1.73 electrons, and the two across it 1.93 each on average; Br2's p orbital along the axis of Vzz holds 1.82 electrons, and the two across it 1.89 each on average; Br3's p orbital along the axis of Vzz holds 1.80 electrons, and the two across it 1.88 each on average. These counts move charge from anions to cations, so they compare only between sites with like neighbours, and to about 0.03 electron. In our tests such counts followed large changes of a gradient, but not always those of about 10%.", "Where the asymmetry is near 1, Vzz's sign and axis say little.", "The remaining notes are on the crystal's structure and ground state.", "The crystal's relaxation moved far from the starting structure."]}, "run_times": {"this_property": ["r²SCAN+rVV10 single point with electric field gradients (14 atoms, 112 k-points): 7 s on 16 vCPUs (AMD EPYC).", "r²SCAN+rVV10 single point (14 atoms, 112 k-points): 15 s on 16 vCPUs (Intel Xeon).", "Together these used 5.9 vCPU-minutes."]}}